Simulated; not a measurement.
{"formula": "Sr2NbVO6", "space_group": "I4/m", "property": "lattice thermal conductivity", "of": {"temperature_K": 600}, "method": {"name": "the phonons' Boltzmann equation with three-phonon, four-phonon and isotope scattering but none by spins, and wave-like tunnelling between branches, on forces from r²SCAN+U", "program": "The DFT code, phono3py 4.13 and FourPhonon 1.3, with our own scripts for the force constants", "known_error": "Our test against measurement left out runs that failed such a check."}, "notes": ["Nb and V are ordered here on sites with like surroundings, over which a real sample may mix them at random. The conductivity is the ordered model's. Scattering by disorder is left out, so the disordered alloy's may be several times lower, above all where it mixes unlike masses.", "The forces are those of the antiferromagnetic state that was calculated, at 0 K. Heat that the spins carry is left out, and so is their scattering of phonons. That scattering would lower the lattice's part, above all where the spins are disordered. In our test at 300 K, MnF₂, MnO and MnTe, and NiO and Fe₂O₃ with a U, came out at 0.7 to 1.4 times their measured conductivities, but Cr₂O₃ at 3.4 times.", "An element's sites are numbered in the order in which the structure lists them.", "Wavevectors q are in the reciprocal axes of the conventional cell.", "The remaining notes are on the crystal's structure and ground state.", "In our tests on oxides, the gap in r²SCAN with a U missed measured ones by 0.5 eV on average, and was about as often too wide as too narrow.", "r²SCAN+U can choose the wrong magnetic order, or give one to a crystal that really has none.", "With a U, an order of the d orbitals can distort a crystal far more than it really does."], "caution": "Some of these results are doubtful; see the notes after them.", "values": {"conductivity_W_per_m_K": null}, "structure": {"cell": {"a": 5.546, "c": 8.082}, "sites": [["Sr", "4d", 0, 0.5, 0.25], ["Nb", "2a", 0, 0, 0], ["V", "2b", 0, 0, 0.5], ["O", "4e", 0, 0, 0.2454], ["O", "8h", 0.2149, 0.2863, 0]], "relaxed_in": "r²SCAN+U (U = 1 eV on V)", "starting_structure": "a calculated one from the Open Quantum Materials Database"}, "ground_state": {"method": "r²SCAN+U", "program": "dft", "energy_above_hull_meV_per_atom": 0, "magnetic_order": "antiferromagnetic"}, "notes_on_the_results": {"notes": ["Those differ slightly, which adds to the error of any difference between the runs, and can by itself fail a check.", "The conductivity isn't settled, since the fitted force constants miss the cubic forces by 41.1%, where the limit is 25%. That is a failure of the fit, which in a magnet or a metal can come of the electrons changing their state as the atoms move.", "The solution itself came to 3.26 W/(m K), as a mean over directions. That and the figures below may be far off, and count as no values. The force constants were fitted to the forces in 64 randomly displaced supercells, with Born charges found by perturbation theory with PBEsol+U, on the crystal as relaxed in that, with a U of 2.4 eV on V.", "By direction, the solution came to 3.16 W/(m K) in the plane of a and b, and 3.44 along c.", "The heat capacity is 3.13 MJ/(m³ K). In displacements as large as classical thermal motion's, the cubic forces are 23% of the harmonic ones. The strongest bonds set that figure, which says little of a loosely held atom. Over all the modes, most of which carry little heat, the phonons' widths are on average 5.1% of their frequencies. Four-phonon collisions make 13% of the scattering of those that carry the heat.", "Half of the heat is carried by phonons below 100 cm⁻¹, and nine tenths below 361, in a spectrum that reaches 801. Half is carried by free paths of over 2.9 nm, in modes that hold 2.7% of the heat capacity. Half is carried by phonons that are faster than 3.1 km/s, and half by those that live longer than 1.5 ps. These medians follow whichever modes still carry the heat, so more scattering can raise them.", "By frequency, in steps of 50 cm⁻¹ from zero, the shares of the heat are 24, 26, 8, 15, 5, 5, 5, 5 and 2%, with 5% above 450. By branch, counted from the lowest at each wavevector, the first 6 carry 16, 18, 18, 3, 1 and 1%, and the other 24 together 43%.", "These are the 8 modes with the largest shares of the heat on this mesh of 810 wavevectors, each with its number of equivalent wavevectors, its frequency, speed and lifetime, and their joint share: branch 3 at q = (1/9, 0, 0), ×4, 49 cm⁻¹, 7.1 km/s, 10 ps, 5.5%; branch 3 at q = (0, 0, 1/5), ×2, 55 cm⁻¹, 6.3 km/s, 11 ps, 3.1%; branch 3 at q = (1/9, 0, 1/5), ×8, 72 cm⁻¹, 6.2 km/s, 3.6 ps, 3.0%; branch 1 at q = (0, 0, 1/5), ×2, 31 cm⁻¹, 3.6 km/s, 26 ps, 2.4%; branch 2 at q = (0, 0, 1/5), ×2, 31 cm⁻¹, 3.6 km/s, 26 ps, 2.4%; branch 2 at q = (1/9, 0, 1/5), ×8, 42 cm⁻¹, 3.6 km/s, 8.0 ps, 2.4%; branch 3 at q = (1/9, 1/9, 0), ×4, 68 cm⁻¹, 6.5 km/s, 5.6 ps, 2.3%; branch 2 at q = (1/9, 0, 0), ×4, 29 cm⁻¹, 4.2 km/s, 11 ps, 2.2%. The modes nearest Γ also stand for the longer waves that the mesh misses, so their shares, and those of the lowest frequencies, depend on the mesh.", "It would be 13% higher without four-phonon scattering, the same with one isotope of each element, and 1% lower by relaxation times, which treat every collision as resisting the flow. Tunnelling between modes gives 22% of it, or 0.73 W/(m K), which is left out of the shares of the heat above. Our own correction for the longest sound waves, which phono3py's mesh samples poorly, gives 10% of the conductivity. In grains of 100 nm, whose walls scatter every phonon, it is 2.88 W/(m K), or 88% as much. That includes 0.73 W/(m K) of tunnelling, which was calculated again with the walls' scattering added to the modes' widths. Of the heat in those grains, tunnelling aside, half is carried below 133 cm⁻¹ and nine tenths below 387, and the lowest three branches carry 45%. With tunnelling, the conductivity within such a grain is 2.85 W/(m K) along a, 2.85 along b and 2.95 along c. Tunnelling isn't calculated again for the mean values without four-phonon scattering and with one isotope of each element, but is held at 0.73 W/(m K).", "By the fitted force constants, the lowest optical mode at Γ is 74 cm⁻¹, with 95% of its kinetic energy on O (51% on O1 and 44% on O2); and the lowest mode of the waves that double the cell, at q = (1/2, 1/2, 0), is 73 cm⁻¹, with 63% of its kinetic energy on O (32% on O2 and 31% on O1) and 37% on Sr. A mode can be low because its atoms are heavy, so these shares needn't show which atom is held most loosely.", "At 600 K its phonons are strongly damped. Heat then also shifts their frequencies, which is left out, and can change the value by a third or more.", "A separate calculation of its harmonic spectrum, by frozen waves, found no imaginary mode at its own wavevectors.", "The remaining notes are on the crystal's structure and ground state.", "The crystal's relaxation began in space group Fm-3m with 10 atoms in the primitive cell, and didn't keep that symmetry."]}, "run_times": {"this_property": ["Drawing of randomly displaced supercells: 2 s on 4 vCPUs (AMD EPYC).", "r²SCAN+U single point, 60 runs (spin-polarised): from 1.9 min (60 atoms, 30 k-points) to 38 min (100 atoms, 18 k-points) on 16 vCPUs, summing to 8.8 h.", "r²SCAN+U single point, 2 runs (60 atoms, 18 k-points, spin-polarised): 27 to 38 min each on 16 vCPUs (Intel Xeon).", "r²SCAN+U single point, 6 runs (spin-polarised): from 38 min to 72 min (both of those: 100 atoms, 12 k-points) on 32 vCPUs (Intel Xeon), summing to 5.4 h.", "r²SCAN+U single point, with its SCF unconverged, 6 runs (spin-polarised): from 16 min (100 atoms, 12 k-points) to 1.9 h (100 atoms, 18 k-points) on 16 vCPUs, summing to 4.6 h.", "PBEsol+U single point, 4 runs (20 atoms, spin-polarised): from 15 s (24 k-points, light settings) to 24 s (36 k-points) on 4 vCPUs (Intel Xeon), summing to 76 s.", "PBEsol+U single point (20 atoms, 192 k-points, spin-polarised): 34 s on 16 vCPUs (Intel Xeon).", "PBEsol+U search for the lowest filling of the orbitals, 2 runs (20 atoms, 12 k-points, spin-polarised, light settings): 13 to 66 s each on 4 vCPUs (Intel Xeon).", "PBEsol+U relaxation, 2 runs (20 atoms, spin-polarised): 24 s (150 k-points, 2 steps) and 49 s (72 k-points, 11 steps) on 16 vCPUs (Intel Xeon).", "PBEsol+U single point with band energies, 2 runs (20 atoms, 150 k-points, spin-polarised): 33 s (bands at 275 k-points) and 33 s (bands at 74 k-points) on 16 vCPUs (Intel Xeon).", "PBEsol+U DFPT permittivity and Born charges with their ground state (20 atoms, 150 k-points, further k-points of its own for the field's response, spin-polarised): 5.9 min on 16 vCPUs (Intel Xeon).", "phono3py and FourPhonon, phonon Boltzmann transport with three-phonon scattering and randomly sampled four-phonon processes, after a fit of force constants to given forces (10 atoms, 810 three-phonon q-points): 3.5 min on 16 vCPUs (AMD EPYC).", "Together these used 407 vCPU-hours."]}}